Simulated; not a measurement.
{"formula": "La3Au4Ga4", "space_group": "Immm", "property": "electric field gradients and quadrupole couplings", "method": {"name": "r²SCAN", "program": "our DFT code", "known_error": "These runs use's own PAW data, which differ from the ground state's."}, "notes": ["The gradients are for atoms at rest. Vzz is the tensor's principal value of largest size. A coupling is the size of eQVzz/h, for the isotope's tabulated quadrupole moment Q (Stone, IAEA, INDC(NDS)-0833, 2021). A site's number counts its element's sites in the structure's order.", "Spin–orbit coupling is left out, which can move the gradients at and beside Au. In our tests it moved some heavy elements' by next to nothing, and Bi's in Bi₂Se₃ by over half."], "caution": "Some of these results are doubtful; see the notes after them.", "values": {"sites": {"La1": {"Vzz_1e21_V_per_m2": 8.27, "asymmetry": 0.63, "isotope": "139La", "quadrupole_coupling_size_MHz": 41.2, "highest_NQR_line_MHz": 8.46}, "La2": {"Vzz_1e21_V_per_m2": 7.48, "asymmetry": 0.47, "isotope": "139La", "quadrupole_coupling_size_MHz": 37.3, "highest_NQR_line_MHz": 7.8}, "Au1": {"Vzz_1e21_V_per_m2": 43.3, "asymmetry": 0.07, "Vzz_axis": "along a", "isotope": "197Au", "quadrupole_coupling_size_MHz": 573, "highest_NQR_line_MHz": 287}, "Au2": {"Vzz_1e21_V_per_m2": 2.79, "asymmetry": 0.53, "Vzz_axis": "along b", "isotope": "197Au", "quadrupole_coupling_size_MHz": 36.9, "highest_NQR_line_MHz": 19.3}, "Ga1": {"Vzz_1e21_V_per_m2": -4.56, "asymmetry": 0.38, "isotope": "69Ga", "quadrupole_coupling_size_MHz": 18.9, "highest_NQR_line_MHz": 9.66}, "Ga2": {"Vzz_1e21_V_per_m2": 7.31, "asymmetry": 0.1, "isotope": "69Ga", "quadrupole_coupling_size_MHz": 30.2, "highest_NQR_line_MHz": 15.1}}}, "structure": {"cell": {"a": 4.205, "b": 4.44, "c": 26.925}, "sites": [["La", "2a", 0, 0, 0], ["La", "4j", 0.5, 0, 0.35], ["Au", "4i", 0, 0, 0.4482], ["Au", "4j", 0.5, 0, 0.1944], ["Ga", "4i", 0, 0, 0.2516], ["Ga", "4j", 0.5, 0, 0.0991]], "relaxed_in": "r²SCAN", "starting_structure": "a calculated one from the Alexandria database"}, "ground_state": {"method": "r²SCAN", "program": "our DFT code", "energy_above_hull_meV_per_atom": 32, "magnetic_order": "none"}, "repeats": [{"of": "a calculation of field gradients", "report": ["Electric field gradients at Au, by VASP in r²SCAN, for the crystal at rest. Vzz is the tensor's principal value of largest size, in 10²¹ V/m², and η its asymmetry. C_Q is the size of eQVzz/h, for ¹⁹⁷Au, which has spin 3/2 and Q = +547 mb. Every atom is held where it was in our DFT code's calculation of the field gradients.", "Au1: Vzz = +45.3 along a and η = 0.03, so ¹⁹⁷Au has C_Q = 600 MHz and its NQR line at 300 MHz.", "Au2: Vzz = −2.99 along c (towards a neighbouring Ga) and η = 0.88, so ¹⁹⁷Au has C_Q = 39.6 MHz and its NQR line at 22.2 MHz. A coarser mesh of k-points changes it by 18%.", "Of these sites Au1 counts, since its gradient is the largest.", "Vzz at other sites: La1 +8.01, La2 +7.09, Ga1 −4.16, Ga2 +6.71.", "Spin–orbit coupling is left out, which can move the gradients at and beside Au.", "The number of sites follows from the structure, which the repeat holds, so it isn't checked.", "In our repeats of about 150 crystals, VASP's gradients of over 10²¹ V/m² at Os to Hg differed in size from those of our DFT code by a median 19%, and were the larger four times in five."]}], "notes_on_the_results": {"notes": ["At Au2, a coarser mesh of k-points changes the gradient by 20%.", "By Löwdin's projections in our DFT code, Au1's d orbitals hold 9.58 electrons, and dxy + dx²−y² − (dxz + dyz)/2 − dz² is −0.04, with z along the axis of Vzz; Au2's d orbitals hold 9.50 electrons, and dxy + dx²−y² − (dxz + dyz)/2 − dz² is +0.01, with z along the axis of Vzz. These counts move charge from anions to cations, so they compare only between sites with like neighbours, and to about 0.03 electron. A positive imbalance makes Vzz more positive, but uneven p orbitals, which aren't counted, often outweigh it.", "The gradient at Au1 and Au2 is less sure than the known error says. Those of linear gold(I) were 11 to 38% too small, and those of square-planar gold(III) up to 1.9 mm/s off, most of all where the measured one is near zero.", "At La1, La2, Ga1 and Ga2, a coarser mesh of k-points may change the gradient by up to a quarter, or by 0.04 × 10²¹ V/m² where it is small."]}, "run_times": {"this_property": ["Our DFT code, r²SCAN single point with electric field gradients (11 atoms, 880 k-points): 2.8 min on 4 vCPUs (Intel Xeon).", "Our DFT code, r²SCAN single point with electric field gradients on a coarser k-mesh as a check (11 atoms, 400 k-points): 80 s on 4 vCPUs (Intel Xeon).", "Our DFT code, r²SCAN single point (11 atoms, 400 k-points): 18 s on 16 vCPUs (AMD EPYC).", "Together these used 21 vCPU-minutes."]}}